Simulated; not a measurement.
{"formula": "CrOCl", "space_group": "Pmmn", "property": "the elastic constants, and the bulk, shear and Young's moduli", "method": {"name": "small strains, starting from the crystal as relaxed in PBE", "program": "our DFT code", "run_in": "PBE", "as_run": ["Our DFT code strained the relaxed crystal, in PBE."], "by_quantity": ["elastic constant C₁₁, elastic constant C₁₂, elastic constant C₁₃, elastic constant C₃₃, elastic constant C₄₄, elastic constant C₆₆: PBE; from a calculation that gave no moduli"], "in_general": "The cell is strained slightly along each independent direction, its atoms are relaxed, and the elastic constants are read from the stresses, in the ground state's own method and magnetic order. The moduli are Hill's means for a dense polycrystal at 0 K. They say how a perfect crystal gives at first, and nothing of when it yields or breaks. Our DFT code, VASP or ABINIT gives the forces and stresses, and our own scripts fit the constants to them. Outside our DFT code they also relax the atoms, and they correct VASP's stress for its cutoff."}, "notes": ["Our DFT code strained the relaxed crystal, in PBE."], "caution": "Some of these results are doubtful; see the notes after them.", "values": {"bulk_modulus_in_GPa": null, "shear_modulus_in_GPa": null, "Young's_modulus_in_GPa": null}, "structure": {"origin_choice": 2, "cell": {"a": 3.186, "b": 3.888, "c": 8.83}, "sites": [["Cr", "2a", 0.25, 0.25, 0.096], ["O", "2b", 0.25, 0.75, 0.0482], ["Cl", "2b", 0.25, 0.75, 0.7115]], "relaxed_in": "PBE", "starting_structure": "a calculated one from the Materials Project"}, "notes_on_the_results": {"notes": ["Elastic constants in GPa (atoms relaxed under strains of about 1%, x along a and y in the plane of a and b, averaged over magnetic domains): C₁₁ = 124, C₁₂ = 20.7, C₁₃ = 0.9, C₂₂ = 200, C₂₃ = 0.7, C₃₃ = 2.5, C₄₄ = 0.4, C₅₅ = 0.2, C₆₆ = 39.0.", "Hill's mean would give a bulk modulus of 21.8 GPa and a shear modulus of 14.4 GPa. Those may be far off, and don't count as results, since the strain ε₄ costs too little to tell whether the crystal is mechanically stable."]}, "run_times": {"this_calculation": ["Our DFT code, PBE relaxation in a fixed cell for the elastic constants, 9 runs (12 atoms, 96 k-points, spin-polarised): from 5 s (1 step) to 10 s (6 steps) on 16 vCPUs (AMD EPYC), summing to 73 s."]}}